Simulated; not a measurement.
{"formula": "FeCo10B3", "space_group": "Fm-3m", "property": "vacancy", "of": {"defect": "Fe vacancy", "charge": 0}, "method": {"name": "r²SCAN supercell, relaxed in a fixed cell", "program": "dft", "known_error": "In 25 pure metals the vacancy's energy was 0.3 eV from the measured one on average and up to 1.1 eV off; no alloy or metallic compound was checked, and of magnetic compounds only two oxides, whose O vacancies were 0.3 and 0.9 eV too high."}, "notes": ["It is in a ferromagnetic supercell of 112 atoms that repeats every 10.3 Å.", "In the compound the chemical potential of Fe is at most its element's, and wherever it is lower, the vacancy costs less by as much.", "The remaining notes are on the crystal's structure and ground state.", "r²SCAN puts the magnetic metals Cr, Fe and Co too low in energy beside many of their compounds, so one that has been made can seem unstable, most of all where that element is among its competing phases.", "r²SCAN can give a metal moments that are too large, or that the real one lacks, and can choose the wrong order."], "structure": {"cell": {"a": 10.345}, "sites": [["Fe", "8c", 0.25, 0.25, 0.25], ["Co", "32f", 0.3804, 0.3804, 0.3804], ["Co", "48h", 0, 0.1686, 0.1686], ["B", "24e", 0.2785, 0, 0]], "relaxed_in": "r²SCAN", "starting_structure": "a calculated one from the Alexandria database"}, "values": {"formation_energy_with_its_atom_put_in_its_element_eV": 1.65, "the_same_with_no_atom_moved_eV": 2.12, "element_as": "ferromagnetic bcc Fe (space group Im-3m)", "change_of_net_moment_muB": -1.9}, "ground_state": {"method": "r²SCAN", "program": "dft", "energy_above_hull_meV_per_atom": 71, "magnetic_order": "ferromagnetic"}, "notes_on_the_results": {"notes": ["Relaxing moves the nearest atoms: 4 Co by 0.19 Å inwards.", "A learned potential (PET-OMat) gave DFT its first guess, and found no other low minimum by pushing the atoms around this vacancy."]}, "run_times": {"this_property": ["Choice of a supercell: 2 s on 16 vCPUs (AMD EPYC).", "The learned potential PET-OMat, relaxations of a supercell with a vacancy (111 atoms, 1 defect position): 35 s on 16 vCPUs (AMD EPYC).", "r²SCAN relaxation in a fixed cell, 2 runs (3×3×3 k-mesh, spin-polarised): 1.8 min (112 atoms, 4 steps) and 2.4 min (111 atoms, 6 steps) on 16 vCPUs (AMD EPYC).", "r²SCAN single point, 3 runs (spin-polarised): from 27 s (28 atoms, 8×8×8 k-mesh) to 5.2 min (111 atoms, 128 k-points) on 16 vCPUs, summing to 6.8 min.", "r²SCAN single point (28 atoms, 108 k-points, spin-polarised): 39 s on 4 vCPUs (Intel Xeon).", "Together these used 3.1 vCPU-hours.", "Its runs, timed or not, include those on the perfect crystal, but not any shared ones behind its element's energy."]}}